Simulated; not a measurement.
{"formula": "K3Y3PaS8", "space_group": "R-3m", "property": "Bader charges", "method": {"name": "r²SCAN+rVV10, with Bader's analysis of the density", "program": "our DFT code", "known_error": "In our tests on over 100 crystals, our DFT code's and VASP's mean charges of an element differed by 0.01 e in the median, and by about 0.3 e at most, in perchlorates, where our DFT code's match a calculation with all the electrons."}, "notes": ["Sites are numbered by element in the order of the structure's list, and are given only where an element's atoms differ by 0.05 e or more.", "A Bader charge is not an oxidation state: in a salt it's usually smaller, and in an alloy it also counts how the atoms share the space.", "Our own script averages the atoms' charges, and gives any maximum of the density on a bond between two like atoms of a non-metal or metalloid to those atoms.", "The values leave out spin–orbit coupling.", "The remaining notes are on the crystal's structure and ground state.", "Few compounds of Pa have been made, so a missing competing phase is likelier than usual.", "A partly filled 5f shell has several states in r²SCAN, and a calculation can end in one that is up to 0.1 eV per atom above the lowest, with another gap and another ranking of the magnetic orders.", "r²SCAN puts the filled 5f levels of protactinium too high and the empty ones too low, so the real gap may be much wider than r²SCAN's.", "With spin–orbit coupling a gap in r²SCAN+rVV10 is usually too narrow, so it needn't be nearer the real one than the gap without.", "r²SCAN+rVV10 can choose the wrong magnetic order, or give one to a crystal that really has none."], "caution": "The crystal's structure or ground state is in some doubt; see the notes after the results.", "structure": {"cell": {"a": 8.042, "c": 22.028}, "sites": [["K", "9d", 0.5, 0, 0.5], ["Y", "9e", 0.5, 0, 0], ["Pa", "3a", 0, 0, 0], ["S", "6c", 0, 0, 0.2659], ["S", "18h", 0.1659, 0.8341, 0.0669]], "relaxed_in": "r²SCAN+rVV10", "starting_structure": "a calculated one from the Alexandria database"}, "values": {"mean_charges_e": {"K": 0.82, "Y": 2.04, "Pa": 2.23, "S": -1.35}, "charges_of_unlike_sites_e": {"S1": -1.42, "S2": -1.32}, "mean_basin_volumes_Å3": {"K": 21.4, "Y": 14.6, "Pa": 20.0, "S": 34.4}}, "ground_state": {"method": "r²SCAN+rVV10", "program": "our DFT code", "energy_above_hull_meV_per_atom": 21, "magnetic_order": "ferromagnetic", "kind_of_order_is_decided_in_this_method": false}, "notes_on_the_results": {"notes": ["The basins leave out 2% of the cell, where the density is under 0.001 electrons per bohr³.", "The remaining notes are on the crystal's structure and ground state.", "The ground state's moments on protactinium are the spins alone, without the orbital moments that spin–orbit coupling brings. The real moments on protactinium, and their order, may be quite different, or they may vanish.", "The magnetic order is undecided, since the lowest states are too close to rank with confidence. The spins lie 8.0 Å or more apart and hardly couple, so they would be paramagnetic at all but the lowest temperatures.", "The gap depends on the order: in r²SCAN+rVV10 and on the same k-points, another state, with opposed spins and no net moment, has a gap that is 0.06 eV wider."]}, "run_times": {"this_property": ["Our DFT code, r²SCAN+rVV10 single point with Bader charges (15 atoms, 128 k-points, spin-polarised): 27 s on 16 vCPUs (Intel Xeon)."]}}